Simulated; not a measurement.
{"property": "capture of carriers at a defect's level", "host": "zinc-blende ZnS", "formula": "ZnS", "space_group": "F-43m", "defect": "Ti on a site of Zn", "symbol": "Ti_Zn", "level": "(+2/+1)", "series": ["Capture at the levels of Ti_Zn in zinc-blende ZnS", "Capture at the (+2/+1) level of Ti_Zn in zinc-blende ZnS, alone and with a neighbouring defect", "Capture at the (+2/+1) level of defects on a site of Zn in zinc-blende ZnS", "Capture at the (+2/+1) level of Ti on a cation's site, in several hosts"], "method": "Every value is calculated by DFT, and not measured, in our plane-wave PAW DFT code. Each is under its method's name: the screened hybrid HSE06; DD-r²SCAN, which is r²SCAN with a share of 1/ε∞ = 0.184 of unscreened exact exchange; the middle-range hybrid HISS; or plain r²SCAN, whose gap is too narrow. The cell has 216 sites, on r²SCAN's lattice, with one mean-value k-point and smooth cutoffs centred on 330 eV (HSE06 and HISS) and 360 eV (DD-r²SCAN and r²SCAN). Each charge's start came from a search of many sites, shapes and spins in r²SCAN and HSE06. HSE06 relaxed those starts. To find two states that a downhill path joins, one charge's structure is then given the other charge and relaxed. Each method relaxed both states at those spins, and followed each along the line through the minima, with closed shells kept unpolarised. Lower electronic states were searched for at both minima's structures, and not at the other points. The points take a looser SCF tolerance than the default, which moved a test's energy by under 0.2 meV. Where the carrier leaves its orbital on the defect, the difference of the two curves is extended as a straight line. Levels have Kumagai and Oba's correction (Phys. Rev. B 89, 195205), and count from that method's own band edges. The ions beyond the cell are added, as a second vibration that a point charge displaces, to the relaxation energies, Huang–Rhys factors, light, barriers and cross-sections. Cross-sections follow Alkauskas, Yan and Van de Walle (Phys. Rev. B 90, 075202), on each method's anharmonic curves. All take HSE06's electron–phonon coupling with the bands within 26 meV of the edge, uncorrected for the cell's charge, and a point charge's Sommerfeld factor at HSE06's harmonic mean mass. That analysis is by our own code. There is no spin–orbit coupling, dispersion term, vibrational entropy or narrowing of the gap by vibrations.", "lab_check": {"result": "This kind missed most of the marks that were set before it was compared with measurements. Only its levels passed. The figures are HSE06's, mostly for Si, Ge and GaN, and no gate oxide or silicon nitride was checked.", "levels": "Passed in HSE06 and DD-r²SCAN, and missed in the other two. 55 of 57 were found, and missed by 0.13 eV on average (10% of the gap), and by up to 0.67. DD-r²SCAN's missed by 0.13, HISS's by 0.18 and r²SCAN's by 0.28. Differences within a host missed by 0.14 eV, which is 90% of their mean size, though those over 0.2 eV had the right sign in 93% of pairs. The only three in oxides (Ga₂O₃ and ZnO) were all about 0.4 eV too shallow (34 to 71% of their depth). HSE06's gaps of GaN and AlN are 8% too narrow, and the other hybrids' 5 to 16% too wide. Oxides' gaps may be further off.", "relaxation_energies": "Missed. 20 were too large by 0.17 eV on average (53% of the measured mean), as an offset and not a factor, and the other hybrids' were larger still. In GaN about 0.07 eV of that comes from how the measured ones are defined. Changes within a host were good to 28%, and those over 0.1 eV had the right sign in 96% of pairs. Ten phonon energies were 37% too low, largely as they leave out the ions beyond the cell.", "light": "Missed. All 16 energies were too low, by 0.45 eV on average (17%; DD-r²SCAN's missed by 12% and HISS's by 11%) and by up to 1.3 in ZnO, though changes over 0.2 eV within a host all had the right sign. Ten widths in GaN were within 11% on average, but their order was unreliable.", "cross_sections": "Missed badly. 30 of 44 got a value. The 16 that release under three times their relaxation energy were off by a median factor of 10, and by up to 10⁵. The other 14 were off by a median factor of about 6,000, and by up to 10¹⁰ or more, nearly all too low, as were all 7 at attractive centres.", "barriers": "Missed. The cross-sections' own had a value for only 11, which missed by 0.02 eV on average, or as much as their size. Of the 16 classical barriers on the curves, 8 were under 0.1 eV, and the rest were 0.12 to 2.3 eV. So a high barrier or a small cross-section here doesn't show that the real capture is slow."}, "known_error": "A random sample, of 69 levels of 25 defects, was repeated in HSE06 in a cell about twice as large, at one k-point. In gaps over 2 eV the levels moved by 0.3% of the gap on average, the relaxation energies by 1.5% of their mean and the barriers by 5% of theirs. In narrower gaps those were 1.3%, 7% and 27%, the last mostly in a few cases. Cross-sections typically moved under twofold, but at worst by over 10⁵ (in Ge). By the later, fuller set of those repeats, about one in nine distances between the minima, and one in seven Huang–Rhys factors, moved by 10% or more. Searching 26 crossings in all coordinates changed their barriers by about 20% of their mean, and lowered 5 by over 0.1 eV. In a small cell, VASP's HSE06 repeated 172 sums of the two relaxation energies to 0.3% of their mean in the wider gaps, and to 0.5% in the narrower. In one more it ended in another electronic state, and was 55% higher. A barrier that rests on an extended curve is rough. Searching 47 defects again, with three times the random moves, found a state that was over 0.1 eV lower at 5 of their 154 stable charges (3%), all in oxides.", "definitions": "Q is the mass-weighted distance along the straight line from the higher charge's minimum (x = 0) to the lower's (x = 1). A charge's relaxation energy is its energy at the other's structure above its own minimum. Its phonon energy is from the cell's curvature along Q about that minimum, and its Huang–Rhys factor counts the phonons in its relaxation. A barrier on the curves is the least classical energy at which the two states meet, with the carrier at its band's edge. Tunnelling or a crossing off the line can make a real activation energy far lower, and a repulsive centre's field adds to it. Marcus's is (released − λ)²/4λ, for the mean relaxation energy λ, where the two are within twofold. A capture is inverted if it releases more than the final charge's relaxation energy. Light's energies are vertical ones, between the level and that band's edge. They're given where they lie in the gap and both charges keep the carrier on the defect, and don't show that it glows. A width is at half height, for a Gaussian. It takes one vibration along the line for all those in the cell, and so is narrower than they would give wherever soft and stiff ones both take part. A cross-section is for direct capture by many phonons alone, into one final structure, and is the coefficient over √(3kT/m), with the density-of-states mass. It leaves out capture through excited or hydrogen-like states, other vibrations, Auger capture and light, so a real one can be far larger. The carrier is taken to be in its band, though many oxides trap holes by themselves. A host's atom between the sites, with an empty site beside it, has sometimes just swung aside by about 1 Å, with its bonds whole. A small v is a vacancy.", "band_gap_eV": {"HSE06": 3.38, "DD-r²SCAN": 3.94, "HISS": 3.92, "r²SCAN": 2.71}, "level_above_valence_band_eV": {"HSE06": 0.63, "DD-r²SCAN": 0.81, "HISS": 0.47, "r²SCAN": 0.53}, "distance_between_the_minima_u½Å": {"HSE06": 1.95, "DD-r²SCAN": 2.0, "HISS": 2.08, "r²SCAN": 1.82}, "longest_move_of_an_atom_Å": {"HSE06": 0.09, "DD-r²SCAN": 0.09, "HISS": 0.1, "r²SCAN": 0.08}, "part_of_each_relaxation_energy_from_ions_beyond_the_cell_eV": 0.08, "states": [{"charge": 2, "net_spin_μB": 0, "structure_in_HSE06": "One Ti lies on a 4-fold site of Zn, with 4 S at 2.27 Å.", "relaxation_energy_eV": {"HSE06": 0.48, "DD-r²SCAN": 0.5, "HISS": 0.57, "r²SCAN": 0.38}, "phonon_energy_meV": {"HSE06": 30, "DD-r²SCAN": 30, "HISS": 31, "r²SCAN": 28}, "Huang_Rhys_factor": {"HSE06": 15.0, "DD-r²SCAN": 16.0, "HISS": 18.0, "r²SCAN": 13.0}}, {"charge": 1, "net_spin_μB": 1, "structure_in_HSE06": "One Ti lies on a 4-fold site of Zn, with 4 S at 2.36 Å.", "relaxation_energy_eV": {"HSE06": 0.5, "DD-r²SCAN": 0.52, "HISS": 0.6, "r²SCAN": 0.41}, "phonon_energy_meV": {"HSE06": 30, "DD-r²SCAN": 30, "HISS": 31, "r²SCAN": 29}, "Huang_Rhys_factor": {"HSE06": 16.0, "DD-r²SCAN": 16.0, "HISS": 18.0, "r²SCAN": 13.0}}], "electron_capture": {"reaction": "Ti_Zn(+2) + e⁻ → Ti_Zn(+1)", "centre": "attractive", "energy_released_eV": {"HSE06": 2.75, "DD-r²SCAN": 3.13, "HISS": 3.45, "r²SCAN": 2.18}, "barrier_rests_on_an_extended_curve_in": "r²SCAN", "barrier_on_the_curves_eV": {"HSE06": "over 2.5", "DD-r²SCAN": "over 2.5", "HISS": "over 2.5"}, "Marcus's_barrier_eV": {"HSE06": "over 2.5", "DD-r²SCAN": "over 2.5", "HISS": "over 2.5", "r²SCAN": 2.01}, "emitted_light_eV": {"HSE06": 2.24, "DD-r²SCAN": 2.6, "HISS": 2.85, "r²SCAN": 1.77}, "its_width_at_0_K_eV": {"HSE06": 0.3, "DD-r²SCAN": 0.31, "HISS": 0.33, "r²SCAN": 0.27}, "absorbed_light_that_frees_the_carrier_eV": {"HSE06": 3.23, "DD-r²SCAN": 3.62, "r²SCAN": 2.56}, "doubts_on_the_cross_section": "In HSE06 the capture releases over three times its relaxation energy, where one vibration gives far too little, and other routes usually take over. The coupling along the line is very weak, as it is where symmetry forbids it, so other vibrations, or a band just past the edge, may carry the capture. An attractive centre often captures much faster through its hydrogen-like states.", "direct_multiphonon_cross_section_at_300_K_cm²": {"HSE06": "under 1e-24", "DD-r²SCAN": "under 1e-24", "HISS": "under 1e-24", "r²SCAN": "under 1e-24"}, "in_HSE06": {"coupling_eV_per_u½Å": 0.0001, "coupling_taken_at": "Ti_Zn(+1)", "Sommerfeld_factor_at_300_K": 17.0}}, "hole_capture": {"reaction": "Ti_Zn(+1) + h⁺ → Ti_Zn(+2)", "centre": "repulsive", "energy_released_eV": {"HSE06": 0.63, "DD-r²SCAN": 0.81, "HISS": 0.47, "r²SCAN": 0.53}, "barrier_on_the_curves_eV": {"HSE06": 0.01, "DD-r²SCAN": 0.05, "HISS": 0.0, "r²SCAN": 0.02}, "Marcus's_barrier_eV": {"HSE06": 0.01, "DD-r²SCAN": 0.04, "HISS": 0.01, "r²SCAN": 0.01}, "emitted_light_eV": {"HSE06": 0.15, "DD-r²SCAN": 0.31, "r²SCAN": 0.15}, "absorbed_light_that_frees_the_carrier_eV": {"HSE06": 1.13, "DD-r²SCAN": 1.33, "HISS": 1.07, "r²SCAN": 0.94}, "doubts_on_the_cross_section": "The coupling along the line is very weak, as it is where symmetry forbids it, so other vibrations, or a band just past the edge, may carry the capture. The coupling is that of one of several orbitals of nearly the same energy, so the carrier's own may differ.", "direct_multiphonon_cross_section_at_300_K_cm²": {"HSE06": 2.2e-22, "DD-r²SCAN": 7.5e-23, "HISS": 2e-22, "r²SCAN": 2.1e-22}, "its_range_among_the_hybrids_in_decades": 0.5, "in_HSE06": {"coupling_eV_per_u½Å": 0.0, "coupling_taken_at": "Ti_Zn(+2)", "Sommerfeld_factor_at_300_K": 0.0049, "coefficient_at_300_K_cm³_per_s": 2.5e-15, "cross_section_cm²": {"150 K": 4.3e-23, "450 K": 4.2e-22}, "its_activation_energy_near_300_K_eV": 0.05}}, "agreement_between_methods": {"the_level_lies": {"in the gap's lower half": "HSE06, DD-r²SCAN, HISS and r²SCAN"}, "the_lower_barrier_on_the_curves_is": {"the hole's": "HSE06, DD-r²SCAN, HISS and r²SCAN"}, "the_electron's_capture_is": {"inverted": "HSE06, DD-r²SCAN, HISS and r²SCAN"}, "the_hole's_capture_is": {"inverted": "HSE06, DD-r²SCAN and r²SCAN", "not inverted": "HISS"}, "range_of_λ_among_the_hybrids_as_percent_of_its_mean": 18}, "atoms_in_HSE06": {"orbital_that_takes_the_carrier": "By Löwdin's projections at x = 0.5 and one k-point, which can make like atoms differ, it has 81% on Ti1 (mostly d), and 0% on the half of the atoms that is furthest from the defect.", "bonds_and_near_distances_that_change_most_Å_from_+2_to_+1": ["Zn5–S1 2.467 → 2.381", "S4–Zn3 2.466 → 2.381", "S1–Ti1 2.273 → 2.359", "Zn2–S3 2.466 → 2.381", "Zn4–S1 2.467 → 2.381", "Zn1–S2 2.467 → 2.381"], "columns": "atom | place at x = 0, in Å from the defect's middle | move to x = 1, in Å | moments at x = 0 and 1, in μB | Bader charges likewise", "nearest_atoms": ["Ti1 | 0.00 0.00 0.00 | 0.00 0.00 0.00 | 0.00 0.89 | 1.89 1.74", "S1 | -1.31 -1.31 1.31 | -0.04 -0.04 0.07 | 0.00 0.01 | -1.00 -1.06", "S2 | 1.31 -1.31 -1.31 | 0.04 -0.04 -0.07 | 0.00 0.01 | -1.00 -1.06", "S3 | -1.31 1.31 -1.31 | -0.04 0.04 -0.07 | 0.00 0.01 | -1.00 -1.06", "S4 | 1.31 1.31 1.31 | 0.04 0.04 0.07 | 0.00 0.01 | -1.00 -1.06", "Zn1 | 2.76 0.07 -2.76 | -0.02 -0.04 0.02 | 0.00 0.01 | 0.98 0.98", "Zn2 | 0.07 2.76 -2.76 | -0.04 -0.02 0.02 | 0.00 0.01 | 0.98 0.98", "Zn3 | 2.76 -0.07 2.76 | -0.02 0.04 -0.02 | 0.00 0.01 | 0.98 0.98", "Zn4 | -2.76 0.07 2.76 | 0.02 -0.04 -0.02 | 0.00 0.01 | 0.98 0.98", "Zn5 | 0.07 -2.76 2.76 | -0.04 0.02 -0.02 | 0.00 0.01 | 0.98 0.98"]}, "curves_in_HSE06": {"columns": "x | Q in u½Å | the cell's energy in eV above its own minimum, of Ti_Zn(+2) | of Ti_Zn(+1). Brackets mark a point that the curve leaves out, as one charge's electrons are changing their state there or before it, and a dash one that wasn't obtained.", "points": ["-2.41 | -4.71 | 2.615 | 4.984", "-1.80 | -3.51 | 1.412 | 3.322", "-1.20 | -2.33 | 0.609 | 2.033", "-0.59 | -1.15 | 0.144 | 1.060", "0.00 | 0.00 | 0.000 | 0.419", "0.25 | 0.49 | 0.025 | 0.236", "0.50 | 0.98 | 0.100 | 0.105", "0.75 | 1.46 | 0.223 | 0.026", "1.00 | 1.95 | 0.395 | 0.000", "1.58 | 3.08 | 0.972 | 0.141", "2.19 | 4.28 | 1.856 | 0.603", "2.81 | 5.49 | 3.030 | 1.405", "3.46 | 6.74 | 4.551 | 2.607"]}, "host_crystal": {"primitive_cell_Å": ["2.6951 -2.6951 0.0000", "-2.6951 0.0000 -2.6951", "2.6951 2.6951 0.0000"], "supercell_matrix": [[-3, 0, 3], [-3, 0, -3], [-3, -6, -3]], "nearest_image_Å": 16.2, "means_over_directions_in_r²SCAN": {"optical_permittivity": 5.43, "static_permittivity": 8.53, "mean_longitudinal_optical_phonon_meV": 42}, "masses_of_one_band_and_valley_in_HSE06": {"electron": {"density_of_states": 0.2, "harmonic_mean": 0.2}, "hole": {"density_of_states": 1.0, "harmonic_mean": 0.39}}}, "run_times": ["HSE06 relaxation and search for lower electronic states in our DFT code, 3 runs (216 atoms): 27 to 88 s each on one H100.", "HSE06 in our DFT code: both charges' relaxations, the points of both curves, and the searches for lower electronic states (216 atoms): 348 s on one H100.", "HSE06 relaxation of the perfect supercell, and band edges in the primitive cell, in our DFT code (216 atoms): 12 s on one H100.", "HSE06 electron–phonon couplings with the band edges in our DFT code (216 atoms): 227 s on one H100.", "DD-r²SCAN in our DFT code: both charges' relaxations, the points of both curves, and the searches for lower electronic states (216 atoms): 403 s on one H100.", "DD-r²SCAN relaxation of the perfect supercell, and band edges in the primitive cell, in our DFT code (216 atoms): 14 s on one H200.", "HISS in our DFT code: both charges' relaxations, the points of both curves, and the searches for lower electronic states (216 atoms): 387 s on one H100.", "HISS relaxation of the perfect supercell, and band edges in the primitive cell, in our DFT code (216 atoms): 26 s on one H100.", "r²SCAN in our DFT code: both charges' relaxations, the points of both curves, and the searches for lower electronic states (216 atoms): 2,126 s on 32 vCPUs (AMD EPYC 9755).", "r²SCAN relaxation of the perfect supercell, and band edges in the primitive cell, in our DFT code (216 atoms): 44 s on 32 vCPUs (Intel Xeon)."]}